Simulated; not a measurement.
{"formula": "PdV2S4", "space_group": "P-1", "property": "magnetic ordering temperature, exchange couplings and magnons", "method": {"name": "r²SCAN fit to collinear orders' energies, with a classical Monte Carlo", "program": "The DFT code and UppASD 6.0.2", "known_error": "On insulators in our tests, it came within a quarter of the measured ordering temperature for 8 of 17, and was mostly too high."}, "notes": ["These values belong to the calculated collinear order, which may well not be the real one, and another order would have others.", "The couplings are from the energies of collinear orders, with the relaxed crystal held. 41 runs were made, in cells of up to 28 atoms. The k-meshes have 48 to 80 points.", "The magnons are from linear spin-wave theory without anisotropy.", "The Curie–Weiss temperature is much rougher than an ordering temperature, and can have the wrong sign where couplings compete.", "A coupling's neighbours are the number of such pairs that an atom of its first site has, on average.", "With the same couplings, quantum spins S would have mean-field and Curie–Weiss temperatures (S + 1)/S times as large as these classical ones.", "The remaining notes are on the crystal's structure and ground state.", "r²SCAN can choose the wrong magnetic order, or give one to a crystal that really has none."], "caution": "Some of these results are doubtful; see the notes after them.", "structure": {"cell": {"a": 3.484, "b": 5.991, "c": 6.563, "alpha": 63.57, "beta": 81.34, "gamma": 86.35}, "sites": [["Pd", "1a", 0, 0, 0], ["V", "2i", 0.2541, 0.2221, 0.4888], ["S", "2i", 0.1797, 0.7966, 0.7579], ["S", "2i", 0.3012, 0.6858, 0.2996]], "relaxed_in": "r²SCAN", "starting_structure": "a calculated one from the Alexandria database"}, "values": {"neel_temperature_K": 168, "mean_field_temperature_K": 404, "curie_weiss_temperature_K": 2.2, "model_keeps_the_order": true, "magnon_bandwidth_meV": 184, "fastest_magnon_speed_km_per_s": 33, "slowest_magnon_speed_km_per_s": 5.6, "mean_spins_with_what_they_induce_μB": {"V": 1.9}, "chief_couplings": [{"pair": "V–V", "distance_Å": 3.03, "neighbours": 1, "spins": "parallel", "J_meV": 44.7}, {"pair": "V–V", "distance_Å": 3.23, "neighbours": 1, "spins": "opposed", "J_meV": -21.9}, {"pair": "V–V", "distance_Å": 3.48, "neighbours": 2, "spins": "opposed", "J_meV": -12.8}, {"pair": "V–V", "distance_Å": 3.72, "neighbours": 1, "spins": "parallel", "J_meV": 12.0}, {"pair": "V–V", "distance_Å": 5.68, "neighbours": 1, "spins": "opposed", "J_meV": -2.2}, {"pair": "V–V", "distance_Å": 5.8, "neighbours": 1, "spins": "parallel", "J_meV": -3.3}, {"pair": "V–V", "distance_Å": 5.99, "neighbours": 2, "spins": "opposed", "J_meV": 2.4}, {"pair": "V–V", "distance_Å": 5.99, "neighbours": 1, "spins": "parallel", "J_meV": -2.3}, {"pair": "V–V", "distance_Å": 6.03, "neighbours": 1, "spins": "parallel", "J_meV": 3.6}, {"pair": "V–V", "distance_Å": 6.48, "neighbours": 1, "spins": "opposed", "J_meV": -1.9}, {"pair": "V–V", "distance_Å": 6.95, "neighbours": 2, "spins": "parallel", "J_meV": -2.6}, {"pair": "V–V", "distance_Å": 6.97, "neighbours": 2, "spins": "parallel", "J_meV": 1.6}, {"pair": "V–V", "distance_Å": 7.24, "neighbours": 1, "spins": "opposed", "J_meV": -1.9}, {"pair": "V–V", "distance_Å": 7.41, "neighbours": 1, "spins": "opposed", "J_meV": -3.2}]}, "ground_state": {"method": "r²SCAN", "program": "dft", "energy_above_hull_meV_per_atom": 56, "magnetic_order": "antiferromagnetic"}, "notes_on_the_results": {"notes": ["They are fitted to E = −Σ J e·e over pairs of unit vectors, so a positive J favours parallel spins. There are 23 couplings, out to 7.4 Å, which take in those of longer bonds. Of the couplings, 9 are too small to tell from none, and taken as none. The fit misses the energies by 2.1 meV per spin, where those energies span 87 meV per spin. With only 7 of the couplings it misses by 4.3, so the others may be standing in for something else, and the results are rough.", "All of one atom's couplings add up to: V +105 meV. In such a sum each counts as positive where it favours this order. In the model, parallel spins lie 52 meV per spin above this order, with the structure held.", "In the model this order is stable against every small turn, so no spiral, canting or other order lies lower.", "In one direction its order has next to no stiffness, since its layers or chains are hardly coupled or since couplings cancel, and a lone layer or chain of such spins never quite orders. So the Monte Carlo's figure is only an estimate: the temperature at which the order spreads across the finite sample that was simulated, or across one of its layers. Whether and where the real crystal orders would depend on its anisotropy and on quantum fluctuations, which are left out.", "The remaining notes are on the crystal's structure and ground state.", "The crystal's relaxation began in space group C2/m with 7 atoms in the primitive cell, and didn't keep that symmetry.", "Against the structure on which the magnetic orders were first compared, the lowest one's relaxation strains the crystal by up to 9.3% and shifts atoms by up to 0.20 Å.", "Calculated moments can open a gap as narrow as this crystal's in one that is really a metal, as r²SCAN's do in TaSe₂, though a real gap may also be wider."]}, "run_times": {"this_property": ["r²SCAN single point, 41 runs (spin-polarised): from 10 s (14 atoms, 80 k-points) to 95 s (28 atoms, 60 k-points) on 16 vCPUs (AMD EPYC), summing to 20 min.", "UppASD, classical Heisenberg Monte Carlo temperature scan with the model's ground state and spin waves (4 spins and 36 couplings per cell, supercells of some thousands of spins): 37 s on 16 vCPUs (AMD EPYC).", "Together these used 5.5 vCPU-hours."]}}